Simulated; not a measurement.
{"formula": "PbGe4O9", "space_group": "P321", "property": "band gap", "method": {"name": "HSE06, without phonons or spin–orbit coupling, but for the values that name the coupling", "program": "dft", "known_error": "In our tests on 56 compounds of Tl, Pb or Bi, HSE06 without spin–orbit coupling missed the measured gap by 0.5 eV on average, and was usually too wide."}, "notes": ["HSE06's band edges were sought on its k-mesh, at points where the ground state's bands lie at or near their edges, and where its own levels pointed to a narrower gap. So a place that symmetry doesn't fix is usually taken from those bands, and is only rough.", "The change that spin–orbit coupling makes to the gap is from HSE06 made self-consistent with it.", "HSE06's band edges weren't searched for again with the coupling, so its gap with that may really be narrower.", "In our tests on 16 gaps under 4 eV, HSE06 with the coupling was 0.2 eV narrower than measured on average, and it can be 1 eV narrower in an ionic crystal.", "Coordinates of k are in the reciprocal axes of the conventional cell."], "caution": "The crystal's structure or ground state is in some doubt; see the notes after the results.", "values": {"band_gap_eV": 5.11, "gap_type": "indirect, but nearly direct", "valence_top_at": "near k = (0, 0, 0.38)", "conduction_bottom_at": "A", "least_direct_gap_eV": 5.14, "least_direct_gap_at": "near k = (0, 0, 0.48)", "band_gap_with_spin_orbit_eV": 4.72, "least_direct_gap_with_spin_orbit_eV": 4.75}, "structure": {"cell": {"a": 11.427, "c": 4.765}, "sites": [["Pb", "3e", 0.3263, 0, 0], ["Ge", "1a", 0, 0, 0], ["Ge", "2d", "1/3", "2/3", 0.1113], ["Ge", "3f", 0.8196, 0, 0.5], ["Ge", "6g", 0.1493, 0.6587, 0.6021], ["O", "3f", 0.5124, 0, 0.5], ["O", "6g", 0.0608, 0.1537, 0.2374], ["O", "6g", 0.1084, 0.7837, 0.7065], ["O", "6g", 0.1803, 0.5793, 0.882], ["O", "6g", 0.2501, 0.5115, 0.333]], "relaxed_in": "r²SCAN", "starting_structure": "a measured one from the Crystallography Open Database"}, "ground_state": {"method": "r²SCAN", "program": "dft", "energy_above_hull_meV_per_atom": 23, "band_gap_eV": 4.12, "band_gap_with_spin_orbit_eV": 3.74, "magnetic_order": "none"}, "notes_on_the_results": {"notes": ["At their nearest, the two edges' k-points lie 0.16 Å⁻¹ apart.", "The remaining notes are on the crystal's structure and ground state.", "The ground state's band edges weren't searched for again with spin–orbit coupling, so its gap with that may be too wide."]}, "run_times": {"this_property": ["HSE06 single point with band energies, 2 runs (42 atoms, 16 k-points): 57 s (bands at 2 k-points) and 1.7 min (bands at 4 k-points) on 16 vCPUs (AMD EPYC).", "HSE06+SOC single point with band energies (42 atoms, 16 k-points, bands at 2 k-points): 9.8 min on 32 vCPUs (AMD EPYC).", "Together these used 5.9 vCPU-hours."]}}